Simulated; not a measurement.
{"formula": "V3Si", "space_group": "Pm-3n", "property": "the elastic constants, and the bulk, shear and Young's moduli", "method": {"name": "small strains, starting from the crystal as relaxed in rVV10", "program": "VASP 6.6.1", "run_in": "rVV10", "as_run": ["VASP strained the relaxed crystal, in rVV10."], "in_general": "The cell is strained slightly along each independent direction, its atoms are relaxed, and the elastic constants are read from the stresses, in the ground state's own method and magnetic order. The moduli are Hill's means for a dense polycrystal at 0 K. They say how a perfect crystal gives at first, and nothing of when it yields or breaks. Our DFT code, VASP or ABINIT gives the forces and stresses, and our own scripts fit the constants to them. Outside our DFT code they also relax the atoms, and they correct VASP's stress for its cutoff."}, "notes": ["VASP strained the relaxed crystal, in rVV10."], "values": {"bulk_modulus_in_GPa": 197, "shear_modulus_in_GPa": 57, "Young's_modulus_in_GPa": 157}, "structure": {"cell": {"a": 4.713}, "sites": [["V", "6c", 0.25, 0, 0.5], ["Si", "2a", 0, 0, 0]], "relaxed_in": "rVV10", "starting_structure": "a measured one from the Crystallography Open Database"}, "notes_on_the_results": {"notes": ["Elastic constants in GPa (atoms relaxed under strains of about 2%): C₁₁ = 257, C₁₂ = 168, C₄₄ = 68.0.", "A polycrystal, by Hill's mean: bulk modulus 197 GPa, shear modulus 57.4 GPa, Young's modulus 157 GPa, Poisson's ratio 0.37."]}, "run_times": {"this_calculation": ["The learned potential PET-OMat, finite-difference Hessian to precondition DFT's relaxation, 2 runs (8 atoms): 10 s each on 4 vCPUs (Intel Xeon).", "VASP, rVV10 relaxation in a fixed cell for the elastic constants, 2 runs (8 atoms, 15×15×15 k-mesh): 20 min (5 steps) and 27 min (4 steps) on 16 vCPUs (AMD EPYC).", "Together these used 12 vCPU-hours."]}}